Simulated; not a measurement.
{"formula": "CdTe", "space_group": "P6_422", "property": "Pockels effect", "method": {"name": "r²SCAN perturbation theory for χ⁽²⁾, the Raman tensors and the Born charges, and r²SCAN+rVV10 finite displacements for the vibrations at Γ, in a clamped cell at 0 K and at low optical frequency", "program": "The DFT code, with our own scripts for combining those by Veithen, Gonze and Ghosez's formula", "known_error": "In our tests on three crystals whose gaps in r²SCAN are under 1.5 eV, CdSe's r was 0.9 times the measured one, GaAs's 1.4 times, and CuCl's had the wrong sign."}, "notes": ["r is in Voigt's notation, with x along a and z along c. Symmetry gives the entries that aren't listed, and all change sign in the inverted crystal.", "Each largest value is over all polarisations of the light and directions of the field. The field's sense, which isn't given, is the one that makes r positive, and its parts' signs follow that.", "A field E changes the refractive index n by −n³rE/2.", "The values leave out spin–orbit coupling.", "The remaining notes are on the crystal's structure and ground state.", "A real form can lie above another if it is made at high pressure or temperature. DFT can also misrank two forms, as r²SCAN puts rutile above anatase, and hcp Co above bcc.", "Without spin–orbit coupling, a narrow gap in r²SCAN+rVV10 of a compound of Sb, Te, Hg or Tl can be too wide as well as too narrow."], "caution": "Some of these results are doubtful; see the notes after them.", "structure": {"cell": {"a": 4.526, "c": 10.426}, "sites": [["Cd", "3c", 0.5, 0, 0], ["Te", "3d", 0.5, 0, 0.5]], "relaxed_in": "r²SCAN+rVV10", "starting_structure": "a calculated one from the Materials Project"}, "values": {"largest_r_pm_per_V": 1.46, "largest_n3r_pm_per_V": 47.8, "largest_n3r_over_the_permittivity_along_the_field_pm_per_V": 2.66, "of_the_largest_r": {"light_polarised": "at θ = 45° from z, at any φ", "field": "at θ = 90° from z and at the light's φ plus 90°", "electrons_part_pm_per_V": 0.0, "ions_part_pm_per_V": 1.46, "clamped_permittivity_along_the_field": 18.0, "vibrations_that_give_most": [{"frequency_cm-1": 32, "part_pm_per_V": 1.87, "kinetic_energy": "64% on Cd and 36% on Te"}, {"frequency_cm-1": 115, "part_pm_per_V": -0.3, "kinetic_energy": "75% on Te and 25% on Cd"}]}, "r_pm_per_V": {"r41": 1.46}, "electrons_parts_pm_per_V": {"r41": 0.0}, "ions_parts_pm_per_V": {"r41": 1.46}, "refractive_indices_for_light_polarised": {"across c": 3.03, "along c": 3.372}}, "measured": ["Measured on CdTe (zincblende, F-43m): refractive index 2.7 (298 K).", "Measured on CdTe (F-43m): refractive index 2.69 (single crystal, typical value).", "Measured on CdTe (zincblende, F-43m): refractive index 2.6 (infrared).", "Measured on CdTe (F-43m): refractive index 2.69 (at 5000 nm).", "Measured on CdTe (F-43m): refractive index 2.7 (at 3000 nm).", "Measured on CdTe (F-43m): refractive index 2.74 (single crystal, average index)."], "ground_state": {"method": "r²SCAN+rVV10", "program": "dft", "energy_above_hull_meV_per_atom": 72, "magnetic_order": "none"}, "notes_on_the_results": {"notes": ["The electrons' response keeps r²SCAN's own gap, which is about 0.7 eV on its k-mesh, though a mesh can miss the band edges. The cell is clamped, as above its acoustic resonances, so the part that a piezoelectric strain adds is left out.", "An error of 0.06 eV/Å² in the force constants could change the largest r by up to about 0.26 pm/V.", "The product n³r is largest for about the same light and field as r.", "The ratio of n³r to the clamped permittivity along the field is largest for about the same light and field as r.", "The remaining notes are on the crystal's structure and ground state.", "The crystal's relaxation began in space group P3_121 with 6 atoms in the primitive cell, and ended within 0.03 Å of the higher symmetry of space group P6_422.", "The crystal lies 72 meV per atom above another structure of this formula, a measured one (COD 9008840) in space group F-43m."]}, "run_times": {"this_property": ["r²SCAN DFPT Raman tensors and χ⁽²⁾ with their ground state (6 atoms, 75 k-points, 2,592-point k-mesh for the field's response in a reduced basis): 46 min on 32 vCPUs (AMD EPYC).", "r²SCAN+rVV10 finite-difference Γ-point phonons with their ground state (6 atoms, 243 k-points): 82 s on 16 vCPUs (AMD EPYC).", "r²SCAN DFPT permittivity and Born charges with their ground state (6 atoms, 243 k-points, 1,176-point k-mesh for the field's response in a reduced basis): 2.5 min on 16 vCPUs (AMD EPYC).", "Together these used 25 vCPU-hours."]}}